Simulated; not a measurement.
{"formula": "MoNi2B4", "space_group": "Immm", "property": "plasma frequency and Fermi velocity", "method": {"name": "r²SCAN", "program": "The DFT code and BoltzTraP2 26.3.1", "known_error": "In our tests on 28 metals, its plasma frequencies missed the measured ones by 13% in the median and were mostly too high, most of all in the magnets Fe and FeSn, at 1.7 and 2.6 times the measured."}, "notes": ["BoltzTraP2 interpolated the bands from 605 irreducible k-points. The sums over the Fermi surface are at 300 K, without spin–orbit coupling. The plasma frequency is Drude's, unscreened. All electrons are taken to have one mean free path λ, which isn't calculated. Correlations that make electrons heavier are left out."], "values": {"plasma_frequency_eV": 3.74, "rms_fermi_velocity_1e5_m_per_s": 3.27, "resistivity_times_mean_free_path_1e-16_ohm_m2": 13.6, "lowest_plasma_frequency_eV": 3.29, "highest_plasma_frequency_eV": 4.19, "resistivity_times_mean_free_path_along_best_axis_1e-16_ohm_m2": 10.3, "resistivity_times_mean_free_path_along_worst_axis_1e-16_ohm_m2": 20.0}, "structure": {"cell": {"a": 3.017, "b": 3.079, "c": 12.545}, "sites": [["Mo", "2a", 0, 0, 0], ["Ni", "4j", 0.5, 0, 0.1874], ["B", "4i", 0, 0, 0.4259], ["B", "4j", 0.5, 0, 0.3526]], "relaxed_in": "r²SCAN", "starting_structure": "a calculated one from the Alexandria database"}, "ground_state": {"method": "r²SCAN", "program": "dft", "energy_above_hull_meV_per_atom": 49, "magnetic_order": "none"}, "notes_on_the_results": {"notes": ["The plasma frequency is 4.19 eV along b, 3.68 along c and 3.29 along a, with a root mean square of 3.74. On their own k-mesh, these sums have 0.42 states per eV and atom at the Fermi level.", "The resistivity times λ is 10.3 × 10⁻¹⁶ Ω m² along b, 13.7 along c and 20.0 along a, with a harmonic mean of 13.6."]}, "run_times": {"this_property": ["r²SCAN single point with band energies, 2 runs (7 atoms, 800 k-points): 9 s (bands at 192 k-points) and 19 s (bands at 320 k-points) on 4 vCPUs (AMD EPYC).", "r²SCAN single point with band energies (7 atoms, 800 k-points, bands at 605 k-points): 8 s on 16 vCPUs (AMD EPYC).", "BoltzTraP2, band interpolation and Boltzmann transport, 2 runs (7 atoms, 4 bands): 8 s (192 irreducible k-points) and 9 s (605 irreducible k-points) on 4 vCPUs (Intel Xeon).", "Together these used 5.1 vCPU-minutes."]}}